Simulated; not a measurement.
{"formula": "CsAg2HfF8", "space_group": "C2/m", "property": "refractive index and optical absorption", "method": {"name": "r²SCAN by independent particles, moved to HSE06's gap, without excitons, local fields, phonons or spin–orbit coupling", "program": "dft", "known_error": "We have no test on magnets, and in our tests on 54 other crystals with direct gaps over 1.2 eV, it missed the refractive index measured below the gap by 3% on average."}, "notes": ["The onsets share the error of HSE06's gap. We have no test on such magnets, and in our tests on 44 magnetic insulators of 3d metals HSE06 missed the measured gap by 0.7 eV on average.", "Coordinates of k are in the reciprocal axes of the conventional cell.", "The remaining notes are on the crystal's structure and ground state.", "r²SCAN can choose the wrong magnetic order, or give one to a crystal that really has none."], "caution": "Some of these results are doubtful; see the notes after them.", "structure": {"cell": {"a": 8.49, "b": 6.745, "c": 8.378, "beta": 109.53}, "sites": [["Cs", "2a", 0, 0, 0], ["Ag", "4i", 0.4496, 0, 0.7774], ["Hf", "2c", 0, 0, 0.5], ["F", "4i", 0.2456, 0, 0.5318], ["F", "4i", 0.3459, 0, 0.9891], ["F", "8j", 0.041, 0.2054, 0.6816]], "relaxed_in": "r²SCAN", "starting_structure": "a calculated one from the Alexandria database"}, "values": {"refractive_index_at_long_wavelengths": 1.83, "electronic_permittivity": 3.49, "refractive_index_at_589_nm": 1.41, "refractive_index_at_589_nm_by_polarisation": {"along c": 1.12, "along b": 1.47, "perpendicular to the bc plane": 1.64}, "birefringence_at_long_wavelengths": 0.817, "birefringence_at_589_nm": 0.514, "abbe_number": null, "onset_of_direct_absorption_at_1_per_μm_eV": 1.05, "onset_above_band_gap_eV": 0.02, "onset_of_direct_absorption_at_10_per_μm_eV": 1.13, "direct_absorption_at_589_nm_per_μm": 2.0, "efficiency_of_an_ideal_solar_cell_0.5_μm_thick_by_direct_absorption_percent": 11.8}, "ground_state": {"method": "r²SCAN", "program": "dft", "energy_above_hull_meV_per_atom": 89, "magnetic_order": "ferromagnetic", "kind_of_order_is_decided_in_this_method": false}, "notes_on_the_results": {"notes": ["Every transition is moved up by 0.61 eV, which makes the least direct gap 1.03 eV, as in HSE06. That is also its band gap.", "The transition across r²SCAN's least direct gap, at the zone-boundary point k = (1, 0, 0), is weak: its Kane energy 2|p|²/m is 0.07 eV, as a mean over polarisations. No transition at that point up to 3.0 eV higher has a mean Kane energy of 1 eV. But absorption is strong just above that gap, so the transition across the least direct gap doesn't describe the edge.", "Some polarisation reaches 1 per μm at 1.03 eV, and at 1.13 eV all of them do, a spread of 0.10 eV. The first polarisation lies nearly perpendicular to the ab plane and the last at 9° from a, 89° apart.", "Up to 8 eV, the mean ε₂, smoothed by 0.1 eV, has 5 peaks, of which the lowest in energy and the most prominent are 6.7 at 1.2 eV, 0.23 at 2.1 eV, 1.7 at 3.6 eV and 0.61 at 4.7 eV.", "Light of 589 nm lies above the direct gap, so the index there is the real part of a complex one, which we haven't tested and which can change fast with the wavelength. The mean index rises by 0.1343 from 656 to 486 nm, for an Abbe number of 3.1, which doesn't count, since the crystal absorbs at or near those wavelengths.", "The mean indices, the absorption, its onsets and the efficiency are from n and k averaged over the three principal polarisations, whose permittivities are the eigenvalues of the complex tensor. The electronic permittivity is the mean of those eigenvalues in the static limit, and so needn't be the mean index squared. At 589 nm the three polarisations have indices of 1.13, 1.47 and 1.63, and coefficients 4πk/λ of 1.2, 0.69 and 4.0 per μm. The onsets that are given for single polarisations are for linear ones, which needn't be these. Where the polarisations differ much, a real film or powder can be far from their mean, depending on its grains' size and orientation.", "Sunlight (AM1.5G) offers 46.5 mA/cm² above the band gap of 1.03 eV, of which a film 500 nm thick on a mirror, with no reflection at its front, absorbs 17.9. With only the radiative loss of a perfect absorber with that gap, a film's efficiency would be 11.8%. That is as uncertain as the absorption near the edge.", "At photon energies where a polarisation has a negative ε₁ and an ε₂ under 0.05, it reflects light and hardly absorbs it, so its k counts as zero in the absorption, the onsets and the efficiency. That holds for a uniform film, and for these smeared lines, which have no far tails. Lines with tails could absorb much of that light, and so could a film of very fine grains, unless all three ε₁ are negative. Counting that k would raise the efficiency from 11.8 to 20.3%.", "The shift exceeds the gap that it corrects, so the strength of the absorption near the edge is uncertain. Where that absorption is strong, the index is uncertain too, even at long wavelengths. In a magnet one shift for all transitions is crude, and those within an ion's own shell, which colour many such crystals, are missing.", "The remaining notes are on the crystal's structure and ground state.", "The magnetic order is undecided, since the lowest states are too close to rank with confidence.", "The gap depends on the order: in r²SCAN and on the same k-points, another state, with opposed spins and no net moment, has a gap that is 0.12 eV wider.", "In r²SCAN, a gap as narrow as this crystal's is often half the real one, or less."]}, "run_times": {"this_property": ["HSE06 single point with band energies (12 atoms, 45 k-points, bands at 7 k-points, spin-polarised): 56 s on 16 vCPUs (Intel Xeon).", "r²SCAN single point with independent-particle optics (12 atoms, 192 k-points, 48-point k-mesh for the optics, 115 bands, k·p interpolation between the k-points, spin-polarised): 42 s on 16 vCPUs (Intel Xeon).", "r²SCAN single point with independent-particle optics (12 atoms, 192 k-points, 1 k-point for the optics, 20 empty bands, spin-polarised): 72 s on 16 vCPUs (Intel Xeon).", "Together these used 45 vCPU-minutes."]}}